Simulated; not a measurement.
{"formula": "FeRh2Cu", "space_group": "P4/mmm", "property": "relaxed structure and formation energy", "method": {"name": "r²SCAN", "program": "dft", "known_error": "On magnetic metals in our tests, it missed measured formation enthalpies by 0.08 eV per atom and volumes by 2% on average. Its competing phases and elements may have used any of our builds. Put on one zero, their energies agreed within 0.13 meV per atom in nine of ten, but about one magnetic run in fifty ended in another state."}, "notes": ["A learned potential took the relaxation's first steps, and DFT finished it. No distortion of lower symmetry was looked for, except any that an order of spins or orbitals brings, so the crystal may be unstable against one.", "The hull is built from a list of measured and predicted phases of these elements, in the same method. Most of those were relaxed by a learned potential and then loosely by DFT, which in a few left the potential's cell as it was.", "In our tests the cohesive energies of 22 transition metals missed by 0.4 eV per atom on average, and a compound carries its elements' errors in proportion.", "The states at the Fermi level are averaged over about 0.1 eV.", "The formation energy is relative to ferromagnetic bcc Fe, fcc Rh and fcc Cu.", "Our list of phases has no other structure of this formula, so none was compared.", "r²SCAN puts the magnetic metals Cr, Fe and Co too low in energy beside many of their compounds, so one that has been made can seem unstable, most of all where that element is among its competing phases. In our tests, the formation energies of CoSb, Co₂P, Zr₂Co, HfCo₂, FeGe, FeSi and Cr₃Si lay about 0.1 to 0.2 eV per atom above measured ones, but those of Pt's alloys with Cr or Fe (CrPt₃, FePt, FePt₃ and Fe₃Pt) lay about as far below.", "The calculation leaves out spin–orbit coupling, which is strong on Rh, and can change or remove the moments, and with them the order and any gap.", "r²SCAN can give a metal moments that are too large, or that the real one lacks, and can choose the wrong order."], "structure": {"cell": {"a": 2.999, "c": 5.799}, "sites": [["Fe", "1a", 0, 0, 0], ["Rh", "2h", 0.5, 0.5, 0.2492], ["Cu", "1b", 0, 0, 0.5]], "relaxed_in": "r²SCAN", "before_relaxation": {"source": "a calculated one from the Alexandria database", "space_group": "P4/mmm", "cell": {"a": 3.044, "c": 5.78}, "sites": [["Fe", "1a", 0, 0, 0], ["Rh", "2h", 0.5, 0.5, 0.2492], ["Cu", "1b", 0, 0, 0.5]]}}, "values": {"formation_energy_eV_per_atom": -0.094, "energy_above_hull_meV_per_atom": 44, "cohesive_energy_eV_per_atom": 4.95, "band_gap_eV": 0.0, "states_at_fermi_level_per_eV_per_atom": 0.73, "unenhanced_sommerfeld_coefficient_mJ_per_K2_per_mol_of_atoms": 1.73, "density_g_per_cm3": 10.35, "volume_Å3_per_atom": 13.04, "magnetic_order": "antiferromagnetic", "kind_of_order_is_decided_in_this_method": true, "net_moment_μB_per_formula_unit": 0.0, "dimensions_of_bonding": 3, "is_polar": false, "nearest_neighbours_Å": {"Fe–Rh": 2.57, "Rh–Cu": 2.57}, "neighbours": {"Fe": "8 Rh at 2.57 Å, 2 Cu at 2.90 Å and 4 Fe at 3.00 Å", "Rh": "4 Fe at 2.57 Å, 4 Cu at 2.57 Å and 6 Rh (1 at 2.89, 1 at 2.91 and 4 at 3.00 Å)", "Cu": "8 Rh at 2.57 Å, 2 Fe at 2.90 Å and 4 Cu at 3.00 Å"}, "lowest_mixture_of_other_formulas": [{"formula": "Fe3Rh4Cu", "space_group": "R-3m", "share_of_atoms": 0.667, "formation_energy_eV_per_atom": -0.207, "structure_is_by_analogy": true}, {"formula": "Cu", "share_of_atoms": 0.167}, {"formula": "Rh", "share_of_atoms": 0.167}], "energy_above_that_mixture_meV_per_atom": 44}, "run_times": {"relaxation_and_ground_state": ["The learned potential PET-OMat, first guess at the structure, which DFT may not use (4 atoms): 10 s on 4 vCPUs (Intel Xeon).", "r²SCAN single point, 13 runs: from 8 s (4 atoms, 576 k-points, light settings) to 36 s (16 atoms, 144 k-points, spin-polarised, light settings) on 4 vCPUs, summing to 3.7 min.", "r²SCAN single point, 4 runs (spin-polarised): from 6 s (16 atoms, 180 k-points, light settings) to 23 s (16 atoms, 968 k-points) on 16 vCPUs (AMD EPYC), summing to 53 s.", "r²SCAN relaxation (4 atoms, 720 k-points, spin-polarised, 7 steps): 17 s on 4 vCPUs (AMD EPYC).", "r²SCAN relaxation, 3 runs (spin-polarised): from 11 s (8 atoms, 392 k-points, 6 steps) to 16 s (16 atoms, 196 k-points, 7 steps) on 16 vCPUs (AMD EPYC), summing to 39 s.", "r²SCAN single point with band energies (16 atoms, 968 k-points, bands at 126 k-points, spin-polarised): 36 s on 16 vCPUs (AMD EPYC).", "Together these used 51 vCPU-minutes."]}}